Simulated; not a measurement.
{"formula": "Ca2PdO4", "space_group": "Pbam", "property": "point defect", "of": {"defect": "N on O's site", "site": ["O", "4g", 0.213, 0.0488, 0]}, "method": {"name": "HSE06 supercell at one k-point, with the atoms held where r²SCAN left them after a search in PBEsol, and corrected for its size", "program": "VASP 6.6.1, with our DFT code for the band gap and the permittivities, and pydefect 0.10.1 for the correction"}, "notes": ["Only the nearest neighbours are listed, so longer bonds may be left out."], "caution": "Some of these results are doubtful; see the notes after them.", "values": {"host_band_gap_eV": 2.44, "stable_charges": [0, -1], "transition_levels": [{"charges": "0/-1", "above_valence_band_eV": 1.88, "below_conduction_band_eV": 0.56}]}, "structure": {"cell": {"a": 5.756, "b": 9.422, "c": 3.204}, "sites": [["Ca", "4g", 0.0825, 0.3151, 0], ["Pd", "2b", 0, 0, 0.5], ["O", "4g", 0.213, 0.0488, 0], ["O", "4h", 0.1334, 0.8029, 0.5]], "relaxed_in": "r²SCAN", "starting_structure": "a calculated one from the Open Quantum Materials Database"}, "ground_state": {"method": "r²SCAN", "program": "our DFT code", "energy_above_hull_meV_per_atom": 0, "magnetic_order": "none"}, "notes_on_the_results": {"notes": ["Charges from +1 to −1 were calculated, in a supercell of 84 atoms whose images lie 11.0 Å apart. There, at one mean-value k-point, away from Γ, VASP relaxed ten defect structures with PBEsol, and then, with r²SCAN, the best at each charge that the defect held. A relaxation stops, often at its first step in the second functional, once it is predicted to gain under 4 meV more in the first or 8 meV in the second, and that gain is counted. One that runs out of steps may have up to 50 meV left. The size correction (after Kumagai and Oba) uses a static permittivity of 11.3 to 13.7 by axis. Of two sites it is on the one that is lowest at a charge of −1, by 1.62 eV in PBEsol. Its other charges were started only there, and on another site its levels may differ.", "VASP then ran HSE06 on two of the defect's structures and on the perfect cell, with the atoms held. Those are the states that were stable in r²SCAN or might become so, and the hybrid hasn't tested any other charge. The valence-band top is the perfect cell's highest level, moved by r²SCAN's step from its k-point to the true top, and the gap of 2.4 eV is HSE06's by our DFT code.", "As the Fermi level rises through the gap, the defect's charge goes from 0 to −1. (0/−1) lies 1.88 eV above the valence-band top and 0.56 eV below the conduction-band bottom. No positive state was found to be stable in the gap.", "Counting from the valence-band top, the study from r²SCAN's energies, in the same gap, has (0/−1) at 1.94 eV.", "At a charge of −1, it has 2 Pd at 2.04 Å and 3 Ca at 2.46 to 2.55 Å, where O had 2 Pd at 2.07 Å and 3 Ca at 2.48 to 2.62 Å. At a charge of 0, with one unpaired electron and 78% of the atoms' spin on one N, it has 2 Pd at 1.99 Å and 3 Ca at 2.56 to 2.74 Å, where O had 2 Pd at 2.07 Å and 3 Ca at 2.48 to 2.62 Å.", "Not every starting structure settled in the search for a distortion that traps a hole at a charge of −1, so a lower state at a charge of 0 may have been missed.", "In the study in r²SCAN, the last electron at a charge of −1 is bound hardly more deeply, if at all, than one that traps itself in the perfect crystal, which gains 0.42 eV with its self-interaction avoided. So it may belong or pass to the host, and that charge may not be stable. In such a compound of Pd, HSE06's gap may be too wide as well as too narrow, and the levels' depths err with it.", "The remaining notes are on the crystal's structure and ground state.", "In our tests on compounds of Rh, Ir, Pd, Pt or Au with oxygen or a halogen, so narrow a gap in r²SCAN was typically 45 to 65% narrower than HSE06's, which may itself be too wide."], "on_the_method": {"known_error": "Only two deep acceptors' levels were checked, which were 0.06 and 0.13 eV deeper than measured."}}, "run_times": {"this_property": ["Our DFT code, r²SCAN single point (14 atoms, 60 k-points): 8 s on 4 vCPUs (AMD EPYC).", "Our DFT code, HSE06 single point with band energies (14 atoms, 135 k-points, bands at 3 k-points): 88 s on 16 vCPUs (AMD EPYC).", "Our DFT code, r²SCAN single point with band energies (14 atoms, 135 k-points, bands at 4 k-points): 10 s on 4 vCPUs (AMD EPYC).", "Our DFT code, r²SCAN DFPT Γ-point phonons, permittivity and Born charges with their ground state (14 atoms, 120 k-points, further k-points of its own for the field's response): 54 s on 16 vCPUs (AMD EPYC).", "pydefect, finite-size charge corrections, 16 runs: 2 s each on 4 vCPUs (Intel Xeon), summing to 32 s.", "Its runs, timed or not, include those on the perfect crystal, and the semilocal search for the defect's structures."]}}